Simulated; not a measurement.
{"formula": "WMnCoIr", "space_group": "Pmmm", "property": "plasma frequency and Fermi velocity", "method": {"name": "r²SCAN", "program": "The DFT code and BoltzTraP2 26.3.1", "known_error": "In our tests on 28 metals, its plasma frequencies missed the measured ones by 13% in the median and were mostly too high, most of all in the magnets Fe and FeSn, at 1.7 and 2.6 times the measured."}, "notes": ["BoltzTraP2 interpolated the bands from 595 irreducible k-points. The sums over the Fermi surface are at 300 K, without spin–orbit coupling. The plasma frequency is Drude's, unscreened. All electrons are taken to have one mean free path λ, which isn't calculated. Correlations that make electrons heavier are left out.", "These are the figures of the magnetic order that is given, and can change much with that order.", "The remaining notes are on the crystal's structure and ground state.", "r²SCAN puts the magnetic metals Cr, Fe and Co too low in energy beside many of their compounds, so one that has been made can seem unstable, most of all where that element is among its competing phases.", "r²SCAN can give a metal moments that are too large, or that the real one lacks, and can choose the wrong order."], "structure": {"cell": {"a": 3.663, "b": 3.786, "c": 3.789}, "sites": [["W", "1a", 0, 0, 0], ["Mn", "1f", 0.5, 0.5, 0], ["Co", "1d", 0.5, 0, 0.5], ["Ir", "1g", 0, 0.5, 0.5]], "relaxed_in": "r²SCAN", "starting_structure": "a calculated one from the Alexandria database"}, "values": {"plasma_frequency_eV": 5.12, "rms_fermi_velocity_1e5_m_per_s": 5.41, "resistivity_times_mean_free_path_1e-16_ohm_m2": 10.7, "lowest_plasma_frequency_eV": 4.82, "highest_plasma_frequency_eV": 5.62, "resistivity_times_mean_free_path_along_best_axis_1e-16_ohm_m2": 8.59, "resistivity_times_mean_free_path_along_worst_axis_1e-16_ohm_m2": 13.0, "spin_polarisation_of_current_percent": -10}, "ground_state": {"method": "r²SCAN", "program": "dft", "energy_above_hull_meV_per_atom": 151, "magnetic_order": "ferrimagnetic"}, "notes_on_the_results": {"notes": ["The plasma frequency is 5.62 eV along b, 4.88 along a and 4.82 along c, with a root mean square of 5.12.", "The resistivity times λ is 8.59 × 10⁻¹⁶ Ω m² along b, 11.5 along a and 13.0 along c, with a harmonic mean of 10.7.", "The mean plasma frequency is 3.43 eV for the majority spin and 3.80 eV for the minority spin, which add in squares. In these sums the two spins have 0.22 and 0.23 states per eV and atom, with root-mean-square velocities of 5.18 and 5.64 × 10⁵ m/s. With one relaxation time, the current's spin polarisation is 10%, in favour of the minority spin."]}, "run_times": {"this_property": ["r²SCAN single point with band energies, 3 runs (4 atoms, 4,056 k-points, spin-polarised): from 15 s (bands at 244 k-points) to 16 s (bands at 320 k-points) on 16 vCPUs (AMD EPYC), summing to 46 s.", "BoltzTraP2, band interpolation and Boltzmann transport, 2 runs (4 atoms, 13 bands): 14 s (595 irreducible k-points) and 18 s (244 irreducible k-points) on 4 vCPUs (AMD EPYC).", "Together these used 14 vCPU-minutes."]}}